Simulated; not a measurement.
{"series": "Knocking Hf, kicked with one shared ligand, off bare amorphous HfO₂, along the normal, after a modification (O replaced by 2 Br)", "what_changes": "the coverage, and with it the site", "about": "These values are gathered from the members' own records, and the series may have further members that aren't given here. A pair of members is compared in the methods that have both. The methods disagree on it if two put it in opposite orders, each by more than any stated margin, and it's otherwise too close to tell if one is within that margin. Signs are counted likewise. A percentage is null where the mean size is within the margin. Agreement between methods doesn't show that they're right.", "quantities": [{"quantity": "the least kick that takes it off, in eV", "methods_and_checks": ["Molecular dynamics in r²SCAN in VASP, on few k-points, with each threshold found to within 3%. Where surfaces are compared, each has one site, chosen for its few bonds to the host, and beside a foreign atom if any is. It needn't be the easiest site. A group's atoms all get the same velocity, and the threshold for a recoil of just one of them could be quite different. A sample was searched again in other functionals. Three thresholds in r²SCAN were checked against electron-beam damage. A threshold's largest part is the energy to free an atom, which was checked by 24 elements' cohesive energies, without zero-point or spin–orbit terms. In r²SCAN those are a mean of 0.36 eV (6%) off, and the differences between elements 0.51 eV (25%), of which 94% have the right sign. The three thresholds meet the marks that were set beforehand, and those differences miss theirs, of 20%. Neither check has a surface of this sort, so it's unchecked."], "members": [{"member": "1 in the cell, or 0.8 per nm²: HfBr from atom 82, with 6 bonds to Hf and O", "note": "HfBrO₂ leaves. After a weaker kick it comes back while moving fast sideways, and might then bounce off. Its own record lists doubts.", "r²SCAN": 20.5}, {"member": "3 in the cell, or 2.5 per nm²: HfBr from atom 81, with 7 bonds to Br, Hf and O", "note": "HfBr₄ leaves.", "r²SCAN": 19.9}, {"member": "6 in the cell, or 5.0 per nm²: HfBr from atom 79, with 6 bonds to Br, Hf and O", "note": "The search was stopped unfinished, for want of computing time. A kick of 22.88 eV took the Hf off, as HfBr₃O. The threshold may be much lower. Its own record lists doubts."}]}, {"quantity": "the frozen removal energy, in eV", "methods_and_checks": ["In VASP, on few k-points. The energy to take the kicked atoms far away with every atom frozen, theirs and the slab's, as single points on the r²SCAN structure. The slab and the free atoms are each neutral, and each the lowest that a few starting spins led to. The other methods start from r²SCAN's electronic states, and only rVV10 has long-range dispersion. Nothing relaxes, so it's more than a desorption energy. It can't be measured."], "members": [{"member": "1 in the cell, or 0.8 per nm²: HfBr from atom 82, with 6 bonds to Hf and O", "note": "Its own record lists doubts.", "r²SCAN": 20.48, "r²SCAN+rVV10": 20.91, "PBEsol": 20.59, "RPBE": 18.13, "HSE06": 20.26}, {"member": "3 in the cell, or 2.5 per nm²: HfBr from atom 81, with 7 bonds to Br, Hf and O", "r²SCAN": 18.46, "r²SCAN+rVV10": 18.95, "PBEsol": 18.32, "RPBE": 15.83, "HSE06": 18.5}, {"member": "6 in the cell, or 5.0 per nm²: HfBr from atom 79, with 6 bonds to Br, Hf and O", "note": "Its own record lists doubts.", "r²SCAN": 18.66, "r²SCAN+rVV10": 19.18, "PBEsol": 18.39, "RPBE": 15.99, "HSE06": 18.75}], "agreement": {"margin": 0.1, "all methods": {"on_each_member's_sign": {"agree": 3, "disagree": 0}, "on_each_pair's_order": {"agree": 2, "disagree": 0, "too_close_to_tell": 1}}, "r²SCAN+rVV10 against r²SCAN": {"on_each_member's_sign": {"agree": 3, "disagree": 0}, "on_each_pair's_order": {"agree": 3, "disagree": 0}, "mean_difference": 0.48, "mean_absolute_difference_as_percent_of_the_mean_size": 2.5, "mean_absolute_difference_in_changes_between_members_as_percent_of_their_mean_size": 4.5}, "PBEsol against r²SCAN": {"on_each_member's_sign": {"agree": 3, "disagree": 0}, "on_each_pair's_order": {"agree": 2, "disagree": 0, "too_close_to_tell": 1}, "mean_difference": -0.1, "mean_absolute_difference_as_percent_of_the_mean_size": 0.9, "mean_absolute_difference_in_changes_between_members_as_percent_of_their_mean_size": 18.8}, "RPBE against r²SCAN": {"on_each_member's_sign": {"agree": 3, "disagree": 0}, "on_each_pair's_order": {"agree": 3, "disagree": 0}, "mean_difference": -2.55, "mean_absolute_difference_as_percent_of_the_mean_size": 13.3, "mean_absolute_difference_in_changes_between_members_as_percent_of_their_mean_size": 15.8}, "HSE06 against r²SCAN": {"on_each_member's_sign": {"agree": 3, "disagree": 0}, "on_each_pair's_order": {"agree": 3, "disagree": 0}, "mean_difference": -0.03, "mean_absolute_difference_as_percent_of_the_mean_size": 0.6, "mean_absolute_difference_in_changes_between_members_as_percent_of_their_mean_size": 15.3}}}]}